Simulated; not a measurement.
{"formula": "Ba3SrMg2Te2O12", "space_group": "R3m", "property": "spin–orbit splittings at the band edges", "method": {"name": "r²SCAN with spin–orbit coupling", "program": "dft", "known_error": "In our tests on 11 semiconductors with no atom heavier than tellurium, r²SCAN's split-off energies were typically 5% under the measured ones (in Carrier and Wei, arXiv:cond-mat/0403409), while its gaps are usually too narrow, and its spin splittings have had only one test against measurement (Sakano et al., arXiv:1205.3005)."}, "notes": ["The bands, and so the gap, were made self-consistent with spin–orbit coupling, with no atom moved.", "The remaining notes are on the crystal's structure and ground state.", "The gap in r²SCAN is typically 20 to 30% too narrow, by our tests."], "structure": {"cell": {"a": 5.719, "c": 27.992}, "sites": [["Ba", "3a", 0, 0, 0], ["Ba", "3a", 0, 0, 0.2495], ["Ba", "3a", 0, 0, 0.4992], ["Sr", "3a", 0, 0, 0.7498], ["Mg", "3a", 0, 0, 0.1242], ["Mg", "3a", 0, 0, 0.6251], ["Te", "3a", 0, 0, 0.3753], ["Te", "3a", 0, 0, 0.8739], ["O", "9b", 0.1579, 0.8421, 0.8335], ["O", "9b", 0.1608, 0.8392, 0.336], ["O", "9b", 0.1739, 0.8261, 0.0815], ["O", "9b", 0.1741, 0.8259, 0.5807]], "relaxed_in": "r²SCAN", "starting_structure": "a calculated one from the Materials Project"}, "values": {"r²SCAN_gap_without_the_coupling_eV": 3.01, "r²SCAN_gap_with_the_coupling_eV": 3.02, "valence_top_at": "Γ", "conduction_bottom_at": "Γ", "valence_spin_splitting_meV": 0, "valence_spin_splitting_coefficient_α_eV_Å": "under 0.05", "conduction_spin_splitting_meV": 0, "conduction_spin_splitting_coefficient_α_eV_Å": "under 0.05"}, "ground_state": {"method": "r²SCAN", "program": "dft", "energy_above_hull_meV_per_atom": 5, "magnetic_order": "none"}, "notes_on_the_results": {"notes": ["Without the coupling, the valence edge at Γ has three levels within 7.7 meV. With it, the second pair of levels there lies 5.7 meV lower than the first, and the third 22 meV lower. The closest fit to one threefold level has a split-off energy of 18 meV. That doesn't count as a value, since unrelated levels can fit so small an energy by chance.", "Without the coupling, the conduction edge isn't a threefold level that lies clear of the other bands, so it gets no split-off energy.", "Spins at the valence edge: the band's two branches lie within 1 meV of each other. Near Γ they have no splitting that is linear in k, or one with a coefficient under 0.05 eV Å.", "Spins at the conduction edge: the band's two branches lie within 1 meV of each other. Near Γ they have no splitting that is linear in k, or one with a coefficient under 0.05 eV Å."]}, "run_times": {"this_property": ["r²SCAN+SOC single point with band energies (20 atoms, 32 k-points, with a search for the band edges over many further k-points): 50 s on 16 vCPUs (AMD EPYC)."]}}